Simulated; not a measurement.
{"formula": "NaSbO2F2", "space_group": "P2_1/c", "property": "spin–orbit splittings at the band edges", "method": {"name": "r²SCAN with spin–orbit coupling", "program": "dft", "known_error": "In our tests on 11 semiconductors with no atom heavier than tellurium, r²SCAN's split-off energies were typically 5% under the measured ones (in Carrier and Wei, arXiv:cond-mat/0403409), while its gaps are usually too narrow, and its spin splittings have had only one test against measurement (Sakano et al., arXiv:1205.3005)."}, "notes": ["The bands, and so the gap, were made self-consistent with spin–orbit coupling, with no atom moved.", "The crystal has an inversion, which with time reversal keeps every level twofold, so no band's spins are split.", "Coordinates of k are in the reciprocal axes of the conventional cell.", "The remaining notes are on the crystal's structure and ground state.", "The gap in r²SCAN is typically 20 to 30% too narrow, by our tests."], "values": {"r²SCAN_gap_without_the_coupling_eV": 3.4, "r²SCAN_gap_with_the_coupling_eV": 3.41, "valence_top_at": "near k = (0.33, 0.08, −0.25)", "conduction_bottom_at": "Γ", "valence_spin_splitting_meV": 0, "valence_spin_splitting_coefficient_α_eV_Å": 0, "conduction_spin_splitting_meV": 0, "conduction_spin_splitting_coefficient_α_eV_Å": 0}, "structure": {"cell": {"a": 7.775, "b": 5.433, "c": 7.288, "beta": 100.28}, "sites": [["Na", "4e", 0.1558, 0.2256, 0.3777], ["Sb", "4e", 0.348, 0.7345, 0.203], ["O", "4e", 0.3237, 0.6308, 0.9449], ["O", "4e", 0.438, 0.083, 0.8009], ["F", "4e", 0.1184, 0.5677, 0.1909], ["F", "4e", 0.1966, 0.0172, 0.1146]], "relaxed_in": "r²SCAN", "starting_structure": "a guess, made by putting other elements into another crystal's structure, and relaxing or resizing it with learned potentials"}, "ground_state": {"method": "r²SCAN", "program": "dft", "energy_above_hull_meV_per_atom": 0, "magnetic_order": "none"}, "notes_on_the_results": {"notes": ["Without the coupling, neither edge is a threefold level that lies clear of the other bands, so no split-off energy is given."]}, "run_times": {"this_property": ["r²SCAN+SOC single point with band energies (24 atoms, 36 k-points, with a search for the band edges over many further k-points): 24 s on 16 vCPUs (Intel Xeon)."]}}